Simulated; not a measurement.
{"formula": "Bi2MgS4", "space_group": "C2/m", "property": "refractive index and optical absorption", "method": {"name": "r²SCAN with spin–orbit coupling, by independent particles, with the shift that would give HSE06's gap without the coupling, and without excitons, local fields or phonons", "program": "dft", "known_error": "In our tests it missed 15 measured gaps of compounds of Tl, Pb or Bi by 0.4 eV on average, mostly too low, and eight refractive indices were 4% too high."}, "notes": ["Each transition is smeared by 0.1 eV, which limits how well an onset is placed.", "The remaining notes are on the crystal's structure and ground state.", "Without spin–orbit coupling, the gap in r²SCAN of a compound of Pb, Bi or Po can be far wider than the real one, as it is in PbTe and Bi₂Te₃.", "With spin–orbit coupling a gap in r²SCAN is usually too narrow, so it needn't be nearer the real one than the gap without."], "caution": "Some of these results are doubtful; see the notes after them.", "values": {"refractive_index_at_long_wavelengths": 3.04, "electronic_permittivity": 9.25, "refractive_index_at_589_nm": 3.68, "refractive_index_at_589_nm_by_polarisation": {"perpendicular to the ab plane": 3.52, "along a": 3.55, "along b": 3.94}, "birefringence_at_long_wavelengths": 0.213, "birefringence_at_589_nm": 0.412, "abbe_number": null, "onset_of_direct_absorption_at_1_per_μm_eV": 1.91, "onset_above_band_gap_eV": 0.12, "onset_of_direct_absorption_at_10_per_μm_eV": 2.38, "direct_absorption_at_589_nm_per_μm": 3.5, "efficiency_of_an_ideal_solar_cell_0.5_μm_thick_by_direct_absorption_percent": 22.8}, "structure": {"cell": {"a": 12.774, "b": 3.919, "c": 15.033, "beta": 114.83}, "sites": [["Bi", "4i", 0.222, 0, 0.37], ["Bi", "4i", 0.3532, 0, 0.1367], ["Mg", "2a", 0, 0, 0], ["Mg", "2c", 0, 0, 0.5], ["S", "4i", 0.0099, 0, 0.1717], ["S", "4i", 0.1659, 0, 0.6766], ["S", "4i", 0.3441, 0, 0.9605], ["S", "4i", 0.3936, 0, 0.5476]], "relaxed_in": "r²SCAN", "starting_structure": "a calculated one from the Open Quantum Materials Database"}, "ground_state": {"method": "r²SCAN", "program": "dft", "energy_above_hull_meV_per_atom": 0, "magnetic_order": "none"}, "notes_on_the_results": {"notes": ["Every transition is moved up by 0.34 eV, which without the coupling would make the least direct gap 2.46 eV, as in HSE06. The coupling narrows r²SCAN's least direct gap by 0.59 eV, to 1.53 eV, which the shift makes 1.88 eV. It narrows r²SCAN's band gap by 0.54 eV, and the same change turns the 2.33 eV in HSE06 into 1.79 eV.", "The absorption at 589 nm is rough: near that height above the edge, a sum on this k-mesh without the coupling is up to 20% off the converged absorption. The absorption that is given below without the coupling is the converged one.", "The polarisations' onsets lie close together: their spread, from where one reaches 1 per μm to where all do, is 0.05 eV.", "Up to 9 eV, the mean ε₂, smoothed, has peaks of 12 at 3.3 eV and 12 at 4.8 eV.", "Light of 589 nm lies above the direct gap, so the index there is the real part of a complex one, which we haven't tested and which can change fast with the wavelength. The mean index rises by 0.4132 from 656 to 486 nm, for an Abbe number of 6.5, which doesn't count, since the crystal absorbs at or near those wavelengths.", "Sunlight (AM1.5G) offers 19.9 mA/cm² above the band gap of 1.79 eV, of which a film 500 nm thick on a mirror, with no reflection at its front, absorbs 16.7 by direct transitions. With only the radiative loss of a perfect absorber with that gap, a film's efficiency would be 22.8%.", "Without the coupling, by the same functional and shift, absorption would reach 1 per μm at 2.51 eV, which is 0.18 eV above its band gap of 2.33 eV; the spread between polarisations would be 0.24 eV; the index at 589 nm would be 3.28; a film's efficiency would be 11.2%."]}, "run_times": {"this_property": ["r²SCAN single point (14 atoms, 36 k-points): 9 s on 4 vCPUs (AMD EPYC).", "r²SCAN single point (14 atoms, 144 k-points): 7 s on 16 vCPUs (AMD EPYC).", "HSE06 single point with band energies (14 atoms, 36 k-points, bands at 8 k-points): 33 s on 16 vCPUs (AMD EPYC).", "r²SCAN+SOC single point with band energies (14 atoms, 36 k-points, with a search for the band edges over many further k-points): 25 s on 16 vCPUs (AMD EPYC).", "r²SCAN+SOC single point with independent-particle optics (14 atoms, 36 k-points, 972-point k-mesh for the optics, 126 empty bands): 50 min on 16 vCPUs (AMD EPYC).", "r²SCAN single point with independent-particle optics (14 atoms, 36 k-points, 972-point k-mesh for the optics, 63 empty bands): 2.3 min on 16 vCPUs (AMD EPYC).", "r²SCAN single point with independent-particle optics (14 atoms, 64 k-points, 63 empty bands): 6.4 min on 4 vCPUs (AMD EPYC).", "Together these used 15 vCPU-hours."]}}